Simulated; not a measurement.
{"formula": "Sc2Ru2Si2C", "space_group": "C2/m", "property": "relaxed structure and formation energy", "method": {"name": "r²SCAN", "program": "dft", "known_error": "On alloys and other crystals with few anions or none in our tests, it missed measured formation enthalpies by 0.05 eV per atom and volumes by 1.5% on average. Its competing phases and elements may have used any of our builds. Put on one zero, their energies agreed within 0.13 meV per atom in nine of ten, but about one magnetic run in fifty ended in another state."}, "notes": ["A learned potential took the relaxation's first steps, and DFT finished it. No distortion of lower symmetry was looked for, except any that an order of spins or orbitals brings, so the crystal may be unstable against one.", "The hull is built from a list of measured and predicted phases of these elements, in the same method. Most of those were relaxed by a learned potential and then loosely by DFT, which in a few left the potential's cell as it was.", "In our tests the cohesive energies of 22 transition metals missed by 0.4 eV per atom on average, and a compound carries its elements' errors in proportion.", "The states at the Fermi level are averaged over about 0.1 eV.", "Our list of phases has no other structure of this formula, so none was compared."], "structure": {"cell": {"a": 10.557, "b": 3.902, "c": 6.544, "beta": 127.9}, "sites": [["Sc", "4i", 0.4371, 0, 0.167], ["Ru", "4i", 0.2079, 0, 0.3073], ["Si", "4i", 0.1462, 0, 0.6077], ["C", "2a", 0, 0, 0]], "relaxed_in": "r²SCAN", "before_relaxation": {"source": "a calculated one from the Alexandria database", "space_group": "C2/m", "cell": {"a": 10.611, "b": 3.923, "c": 6.551, "beta": 127.74}, "sites": [["Sc", "4i", 0.4372, 0, 0.167], ["Ru", "4i", 0.2084, 0, 0.3072], ["Si", "4i", 0.1456, 0, 0.609], ["C", "2a", 0, 0, 0]]}}, "values": {"formation_energy_eV_per_atom": -0.761, "energy_above_hull_meV_per_atom": 71, "cohesive_energy_eV_per_atom": 6.13, "band_gap_eV": 0.0, "states_at_fermi_level_per_eV_per_atom": 0.5, "unenhanced_sommerfeld_coefficient_mJ_per_K2_per_mol_of_atoms": 1.18, "density_g_per_cm3": 5.63, "volume_Å3_per_atom": 15.19, "magnetic_order": "none", "dimensions_of_bonding": 3, "is_polar": false, "nearest_neighbours_Å": {"Ru–C": 1.85, "Ru–Si": 2.33, "Sc–C": 2.52}, "neighbours": {"Sc": "2 C at 2.52 Å (102° apart), 5 Si (2 at 2.89, 1 at 3.00 and 2 at 3.03 Å), 6 Ru at 3.07 to 3.17 Å and 4 Sc (1 at 3.18 and 3 at 3.69 Å) [1 more Si at 3.68 Å]", "Ru": "1 C at 1.85 Å, 3 Si (2 at 2.33 and 1 at 2.42 Å), 2 Ru at 2.86 Å and 6 Sc at 3.07 to 3.17 Å", "Si": "3 Ru (2 at 2.33 and 1 at 2.42 Å), 1 Si at 2.48 Å and 5 Sc (2 at 2.89, 1 at 3.00 and 2 at 3.03 Å)", "C": "2 Ru at 1.85 Å (180° apart) and 4 Sc at 2.52 Å [CRu₂Sc₄ octahedron, uneven bonds, angles 78 to 102°]"}, "lowest_mixture_of_other_formulas": [{"formula": "Sc2Ru3Si4", "space_group": "C2/c", "share_of_atoms": 0.402, "formation_energy_eV_per_atom": -0.931}, {"formula": "Sc3RuC4", "space_group": "C2/m", "share_of_atoms": 0.286, "formation_energy_eV_per_atom": -0.589, "structure_is_from": "the Materials Project"}, {"formula": "ScRuSi", "space_group": "P-62m", "share_of_atoms": 0.241, "formation_energy_eV_per_atom": -0.969, "structure_is_from": "the Materials Project"}, {"formula": "ScRu4Si3", "space_group": "I4_1/amd", "share_of_atoms": 0.071, "formation_energy_eV_per_atom": -0.778, "structure_is_from": "our own calculations"}], "energy_above_that_mixture_meV_per_atom": 71}, "notes_on_the_results": {"notes": ["The formation energy is relative to hcp Sc (ferromagnetic in r²SCAN, unlike the real metal; the moments lower that metal by about 40 meV per Sc atom), hcp Ru, diamond Si and graphite.", "No lower state came from starting with parallel or opposed spins."]}, "run_times": {"relaxation_and_ground_state": ["The learned potential PET-MAD, first guess at the structure, which DFT may not use (7 atoms): 9 s on 4 vCPUs (Intel Xeon).", "r²SCAN single point, 7 runs (7 atoms): from 9 s (360 k-points, light settings) to 17 s (288 k-points, spin-polarised, light settings) on 4 vCPUs (AMD EPYC), summing to 84 s.", "r²SCAN single point, 5 runs: from 8 s (14 atoms, 144 k-points, spin-polarised, light settings) to 18 s (14 atoms, 180 k-points, spin-polarised, light settings) on 16 vCPUs (AMD EPYC), summing to 60 s.", "r²SCAN relaxation (7 atoms, 360 k-points, 7 steps): 13 s on 16 vCPUs (AMD EPYC).", "r²SCAN single point with band energies (7 atoms, 400 k-points, bands at 596 k-points): 8 s on 16 vCPUs (AMD EPYC).", "Together these used 28 vCPU-minutes."]}}